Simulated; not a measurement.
{"subject": "Segregation of Mo in place of Si to the coincidence interface of Si-terminated CoSi2(111) with N-terminated WC-type TaN(0001)", "series": ["Guests in place of Si at the coincidence interface of Si-terminated CoSi2(111) with N-terminated WC-type TaN(0001), in which the guest changes", "Mo in place of Si at the interfaces of CoSi2 (fluorite), in which the other material or the faces that meet changes"], "method": "Plane-wave PAW r²SCAN, at a cutoff of 510 eV, with no spin–orbit coupling, zero-point energy or entropy. The periodic cell has 189 sites and one guest for every 0.86 nm² of the interface, 9.9 Å from its images. Its size is fixed, and its second interface, whose atoms are held, is 15.2 Å away across the CoSi2. The learned potential PET-MAD proposed forms at the interface from 83 starts. r²SCAN relaxed 6 of those forms, mostly the likeliest to be lowest. The perfect crystal, in a cell of 96 sites, was searched likewise. Throughout, the perfect crystal included, the guest replaces one Si atom. It may prefer another sort of site, which isn't compared here. A guest beside a vacancy wasn't tried, and a large one may lie lower there. Nor was it tried on the sites of the TaN or inside that, where it may lie lower. Relaxations ran to 0.015 eV/Å, looser than the program's default, on 4 k-points with a Gaussian smearing of 0.25 eV. Each energy is a single point on 28 k-points, at a smearing of 0.15 eV, with a search for lower electronic states, extrapolated to no smearing. In those the program solves a few k-points and interpolates to the rest, which isn't its default, and the search's trials take a coarser mesh. The other cells' meshes are about as dense. The other methods are such single points on r²SCAN's lowest structures, scaled to their own volume of CoSi2: PBEsol (480 eV, lengths × 0.9993) and RPBE (480 eV, lengths × 1.0144). Neighbours are an element's atoms up to 1.25 times as far as its nearest. A segregation energy is a form's energy less that of the guest's lowest form in the perfect crystal, so a negative one means that the interface binds it. Whether the guest would dissolve or precipitate isn't tested.", "known_errors": "In our tests on 6 cases at interfaces, twice the area moved the lowest segregation energy by 0.04 eV on average (8% of the mean size, and at most 0.11 eV), and the change in the work of separation by 0.07 eV on average (8% of the mean size, and at most 0.18 eV). Harder searches on other potentials found a form over 0.05 eV lower, in the bulk or at the interface, in none of 20 random cases, and on the faces in 4 of 20. None of those tests had a compound wire or SiO2. ", "lab_check": "Too few measurements could be compared to pass or fail our segregation energies at interfaces. Against the only one, a loosely measured enthalpy at Al's interface with Al₂O₃, r²SCAN bound the guest too weakly, by 57% of the measured size.", "clean_interface": {"method": "r²SCAN", "surface_cells_of_wire_and_partner": [7, 12], "angle_between_their_shortest_lattice_vectors_deg": 10.9, "wire_strain_percent": 0, "partner_principal_strains_percent": [-2.2, -2.2], "wire_thickness_A": 15.2, "partner_thickness_A": 9.9, "wire_atoms_in_a_full_layer": 21, "wire_atoms_added_at_the_interface": 0, "wires_outer_layers": [{"atoms": 21, "spacing_from_the_partners_first_layer_A": 2.14}], "pairs_across_the_interface": {"Co-N": {"shortest_A": 2.03, "within_2.36_A": {"pairs_per_nm2": 7.0, "mean_A": 2.12}}, "Co-Ta": {"shortest_A": 3.08, "within_3.55_A": {"pairs_per_nm2": 3.5, "mean_A": 3.29}}, "Si-N": {"shortest_A": 1.7, "within_2.18_A": {"pairs_per_nm2": 14.0, "mean_A": 1.8}}, "Si-Ta": {"shortest_A": 2.53, "within_3.37_A": {"pairs_per_nm2": 12.8, "mean_A": 3.0}}}, "a_layer_of_the_wire": "It has 3 planes, over which its values are means. The outermost plane is 1.38 Å from the partner's first layer.", "work_of_parting_one_layer_within_the_wire_J_m2": 3.07, "found_by": "learned potentials' searches over translations and the number of the wire's formula units, with the lowest forms relaxed in r²SCAN. The orientation and termination were chosen, and the interface was kept sharp."}, "in_the_perfect_crystal": [{"form": "in place of Si", "r²SCAN": {"site_without_the_guest": {"neighbours": "4 Co at a mean 2.30 Å and 6 Si at a mean 2.66 Å", "Voronoi_volume_A3": 13.5}, "guest_to_neighbours_A": {"Co": [2.32, 2.32, 2.32, 2.32], "Si": [2.69, 2.69, 2.69, 2.69, 2.69, 2.69]}, "guest_Voronoi_volume_A3": 13.9, "largest_move_of_the_host_A": 0.04, "guest_Bader_charge_e": 0.8}}], "at_the_interface": [{"form": "in place of Si, 0.3 Å from the plane (the tightest site)", "such_places_per_nm2": 1.17, "r²SCAN": {"site_without_the_guest": {"neighbours": "3 N at a mean 1.81 Å and 2 Co at a mean 2.28 Å", "Voronoi_volume_A3": 9.5}, "guest_to_neighbours_A": {"N": [1.88, 1.96, 2.01], "Co": [2.4, 2.46, 2.74]}, "guest_Voronoi_volume_A3": 10.7, "largest_move_of_the_host_A": 0.2, "guest_Bader_charge_e": 1.48, "segregation_energy_eV": -0.63}}, {"form": "in place of Si, 0.4 Å from the plane", "such_places_per_nm2": 1.17, "r²SCAN": {"site_without_the_guest": {"neighbours": "1 N at a mean 1.72 Å and 3 Co at a mean 2.30 Å", "Voronoi_volume_A3": 11.5}, "guest_off_that_site_A": 1.03, "guest_to_neighbours_A": {"N": [1.92, 1.98, 2.06], "Co": [2.36, 2.46, 2.5]}, "guest_Voronoi_volume_A3": 11.0, "largest_move_of_the_host_A": 0.8, "guest_Bader_charge_e": 1.51, "segregation_energy_eV": -0.49}}, {"form": "in place of Si, 0.6 Å from the plane", "such_places_per_nm2": 1.17, "r²SCAN": {"site_without_the_guest": {"neighbours": "2 N at a mean 1.79 Å and 3 Co at a mean 2.33 Å", "Voronoi_volume_A3": 10.1}, "guest_off_that_site_A": 0.39, "guest_to_neighbours_A": {"N": [1.93, 1.95, 2.14], "Co": [2.46, 2.54, 2.54]}, "guest_Voronoi_volume_A3": 11.1, "largest_move_of_the_host_A": 0.46, "guest_Bader_charge_e": 1.46, "segregation_energy_eV": -0.42}}, {"form": "in place of Si, 0.3 Å from the plane", "such_places_per_nm2": 1.17, "r²SCAN": {"site_without_the_guest": {"neighbours": "3 N at a mean 1.89 Å and 3 Co at a mean 2.46 Å", "Voronoi_volume_A3": 10.0}, "guest_to_neighbours_A": {"N": [2.01, 2.05, 2.16], "Co": [2.38, 2.47, 2.48], "Si": [2.67, 2.67, 2.84, 3.22], "Ta": [2.7]}, "guest_Voronoi_volume_A3": 11.0, "largest_move_of_the_host_A": 0.15, "guest_Bader_charge_e": 1.41, "segregation_energy_eV": -0.35}}, {"form": "in place of Si, 2.3 Å from the plane", "such_places_per_nm2": 1.17, "r²SCAN": {"site_without_the_guest": {"neighbours": "4 Co at a mean 2.32 Å, 6 Si at a mean 2.66 Å and 1 N at a mean 3.02 Å", "Voronoi_volume_A3": 13.2}, "guest_to_neighbours_A": {"Co": [2.34, 2.38, 2.38, 2.39], "Si": [2.59, 2.64, 2.66, 2.67, 2.7, 2.81], "N": [2.97]}, "guest_Voronoi_volume_A3": 13.7, "largest_move_of_the_host_A": 0.29, "guest_Bader_charge_e": 0.76, "segregation_energy_eV": 0.15}}, {"form": "in place of Si, 2.1 Å from the plane (the roomiest site)", "such_places_per_nm2": 1.17, "r²SCAN": {"site_without_the_guest": {"neighbours": "4 Co at a mean 2.36 Å, 6 Si at a mean 2.74 Å and 3 N at a mean 3.32 Å", "Voronoi_volume_A3": 13.8}, "guest_to_neighbours_A": {"Co": [2.36, 2.41, 2.43, 2.44], "Si": [2.65, 2.68, 2.69, 2.76, 2.82, 2.85], "N": [2.74]}, "guest_Voronoi_volume_A3": 14.1, "largest_move_of_the_host_A": 0.47, "guest_Bader_charge_e": 0.79, "segregation_energy_eV": 0.27}}], "lowest_form": {"segregation_energy_eV": {"r²SCAN": -0.63, "PBEsol": -0.82, "RPBE": -0.77}, "agreement": "The methods agree on the sign. In r²SCAN, PBEsol and RPBE the interface binds the guest. They span 0.19 eV, or 23% of the largest."}, "cohesion": {"method": "The cell is parted between its two materials by 13 Å of vacuum, with a dipole correction, and relaxed. The change in the work of separation is the guest's energy on the faces less that in its lowest form at the interface (Rice and Wang's measure), so a positive one strengthens it and a negative one embrittles it. This is ideal brittle parting, with no plasticity, and it matters only as far as the guest gathers there. r²SCAN relaxed 4 of the potential's forms on the faces. The two materials stay joined at the cell's second interface.", "lab_check": "This sort missed its lab check, of the sign of a guest's effect on adhesion. With the guest in the lowest form that counted on either face, r²SCAN (in some cases r²SCAN+rVV10) had the right sign in 12 of 13 cases where it lowers a measured adhesion, and in 6 of 11 where it raises one (3 of 11 before we found values on oxides' faces unsound, and stopped counting them). With the guest kept on the wire's face those were 9 of 13 and 9 of 11. Most of the measurements are loose, and a bare face can be far more reactive than a real one.", "doubts": ["Some of these results are doubtful; see the notes after them."], "with_the_guest_on_the_face_of_the_wire": {"form": "in place of Si, 2.9 Å beneath the outermost plane of the face of CoSi2", "r²SCAN": {"site_without_the_guest": {"neighbours": "4 Co at a mean 2.31 Å and 6 Si at a mean 2.65 Å", "Voronoi_volume_A3": 13.5}, "guest_to_neighbours_A": {"Co": [2.3, 2.33, 2.33, 2.33], "Si": [2.68, 2.68, 2.68, 2.71, 2.72, 2.72]}, "guest_Voronoi_volume_A3": 14.0, "largest_move_of_the_host_A": 0.09, "guest_Bader_charge_e": 0.81, "change_in_work_function_eV": -0.01, "segregation_energy_eV": -0.31}, "change_in_work_of_separation_eV_per_guest": {"r²SCAN": 0.32, "PBEsol": 0.54, "RPBE": 0.52}}, "with_the_guest_on_the_face_of_the_other_material": {"form": "1.0 Å beyond the outermost plane of the face of TaN, with one Si site left empty on the other face", "r²SCAN": {"site_without_the_guest": {"neighbours": "3 Co at a mean 2.27 Å and 3 Si at a mean 2.60 Å"}, "guest_to_neighbours_A": {"N": [1.86, 1.87, 1.87]}, "largest_move_of_the_host_A": 0.19, "guest_Bader_charge_e": 1.67, "change_in_work_function_eV": -1.58}}, "notes_on_the_results": {"doubts": ["The clean CoSi2 parts more easily within itself, so this isn't where the joint would break, and its own atoms may also gain by staying on the other face.", "So its faces are metastable, and the value of a guest that disturbs them is unsure by up to about 1.6 eV."]}}, "structure": {"about": "The lowest form at the interface, relaxed in r²SCAN, in Å, from the guest outwards. The interface is normal to z.", "cell": [[9.396, 3.255, 0.0], [-7.517, 6.51, 0.0], [-0.775, 0.227, 25.058]], "atoms": "Mo 0.00 0.00 0.00; N 1.52 0.48 1.00; N -1.42 1.01 0.91; N -0.39 -1.77 0.87; Co -0.05 -2.11 -1.14; Co -1.77 1.31 -1.11; Si 1.88 -0.67 -1.88; Co 2.28 1.36 -0.70; Si -1.68 -0.77 -2.06; Si 0.30 2.12 -1.76; Ta 0.18 1.52 2.33; Ta 1.15 -1.25 2.29; Ta -1.70 -0.69 2.22; N 0.54 3.15 1.11; N 2.38 -2.35 1.01; Si 2.12 -2.76 -0.63; N -3.27 -1.16 0.83; Si -3.59 0.21 -0.31; Ta 3.01 0.94 2.29; Si 0.21 -1.85 -3.47; Si -1.84 -3.51 -0.60; Ta -2.65 2.02 2.23; N 1.43 0.39 3.78; Si 1.73 3.68 -0.10; Si -1.67 1.45 -3.43; N -1.39 0.94 3.75; Ta -0.72 -3.40 2.24; Si -1.90 3.62 -0.71; Co -3.45 -1.96 -1.22; N -0.43 -1.77 3.73; N 3.15 2.55 0.98; Si 4.12 0.00 -0.67; Si 2.18 1.47 -3.34; N 4.27 -0.19 1.02; N -2.27 3.68 0.98; N -4.25 1.37 0.89; Co -1.60 -0.67 -4.29; Si 0.18 -4.15 -2.04; Co 0.15 4.32 -1.70; Co 3.83 -1.90 -1.85; Co 2.13 -0.69 -4.12; Si -3.61 2.34 -1.89; Co 0.27 2.56 -4.03; Ta 2.06 3.63 2.43; Ta -0.74 4.21 2.30; Ta 3.94 -1.80 2.27; N 0.48 3.11 3.82; N 2.38 -2.34 3.75; Si 0.28 0.42 -5.00; Ta -4.56 -0.19 2.27; N -3.26 -1.23 3.73; Si -3.48 -1.80 -3.52; Ta 0.18 1.48 5.22; Ta 1.12 -1.24 5.19; Ta -1.70 -0.69 5.15; N 3.32 2.54 3.80; N 4.26 -0.16 3.75; N -2.32 3.64 3.75; Si -5.39 -0.78 -1.83; Co -5.50 1.51 -0.83; N -4.21 1.46 3.74; Co 0.34 -3.96 -4.32; Si 4.14 -1.68 -3.95; Co -3.54 2.61 -4.14; Si -1.53 -2.80 -5.13; Ta 3.00 0.92 5.20; Si -3.51 0.42 -4.99; Ta -2.64 2.02 5.19; Si 2.13 -2.84 -5.09; Ta -0.76 -3.40 5.17; Ta 5.83 0.42 2.25; Si 5.85 -0.82 -2.23; Si -1.57 3.59 -5.07; Ta -5.46 2.51 2.25; Si 4.00 0.48 -5.08; Si -5.41 1.45 -3.38; Si 2.16 3.61 -5.02; Ta 2.06 3.64 5.24; Ta -0.77 4.19 5.21; Ta 3.94 -1.79 5.20; N 1.42 0.38 6.63; Si -1.59 -0.67 -6.59; Co -5.39 -0.69 -4.13; N -1.38 0.95 6.62; N -0.44 -1.78 6.58; Ta -4.51 -0.15 5.20; Si 2.16 -0.66 -6.52; Si 0.30 2.57 -6.48; N 7.11 -0.66 1.01; Co 0.31 0.43 -7.29; N -7.05 1.84 0.93; N 0.49 3.12 6.66; N 2.36 -2.33 6.64; N -3.26 -1.24 6.60; Co 5.96 -0.63 -4.50; Si 0.31 -3.91 -6.62; Ta 5.82 0.39 5.17; Si -3.48 2.59 -6.53; N 3.33 2.55 6.64; N 4.25 -0.17 6.62; N -2.33 3.66 6.65; Ta -5.45 2.55 5.20; N -4.20 1.46 6.65; N 7.09 -0.68 3.74; Co -3.49 0.42 -7.27; Co -1.55 -2.82 -7.42; Co 2.20 -2.80 -7.36; N -7.01 2.03 3.78; Ta -1.68 -0.66 8.02; Ta 0.23 1.50 8.14; Ta 1.09 -1.24 8.12; Si 0.32 -1.72 -8.16; Co -1.57 3.64 -7.34; Si -1.58 1.47 -8.07; Co 4.04 0.41 -7.35; Co 2.15 3.65 -7.29; Si -5.36 -0.67 -6.52; Si 2.18 1.50 -8.10; Ta 3.00 0.92 8.06; Ta -0.75 -3.44 8.03; Ta -2.63 2.03 8.13; Si 7.80 -1.69 -3.80; Si -3.47 -1.75 -8.09; Si 5.96 -0.66 -6.73; Ta 2.08 3.62 8.14; Ta 3.90 -1.78 8.14; Ta -0.76 4.24 8.15; Ta -4.49 -0.20 8.14; Si 4.07 -1.76 -8.18; N -0.53 -1.82 9.30; N -1.34 0.92 9.35; N 1.50 0.38 9.46; Si 0.35 0.43 -9.61; N 7.06 -0.68 6.61; Si -5.36 1.50 -8.05; N -7.02 2.01 6.63; Ta 5.78 0.40 8.08; N 2.30 -2.39 9.39; N -3.12 -1.24 9.45; N 0.49 3.16 9.54; Ta -5.47 2.51 8.14; Si -3.45 0.37 -9.56; Si -1.55 -2.81 -9.69; Si 2.17 -2.78 -9.64; N -2.34 3.66 9.39; N 3.34 2.48 9.51; N -4.19 1.44 9.38; N 4.24 -0.12 9.49; N -2.34 -3.83 9.40; Si -1.53 3.70 -9.63; Si 4.07 0.39 -9.64; Si 2.16 3.67 -9.60; Co -1.54 1.48 -10.36; Co 0.32 -1.70 -10.50; Si -1.91 -2.34 10.28; Co 2.22 1.51 -10.40; Si -0.70 0.74 10.93; Si 3.16 0.85 10.57; Co -3.47 -1.76 -10.39; Si -1.60 -0.67 -11.22; Si 1.68 -2.48 11.00; Si 7.83 -1.76 -8.15; Si 0.34 2.62 -11.15; Co 4.10 -1.76 -10.57; Co 1.34 -0.17 11.40; Si 2.18 -0.60 -11.27; Si 1.53 4.04 10.72; Si -3.47 2.51 -10.81; Co -5.37 1.50 -10.33; Co -2.59 -0.51 11.53; Si -4.20 1.07 11.05; Si 0.34 -3.88 -11.23; Si -2.32 3.92 11.08; Co -0.34 2.86 11.64; N -7.14 2.00 9.49; Co -0.24 -3.61 11.54; Si -0.47 -1.43 12.27; Si -5.32 -0.63 -11.17; Co 5.19 -0.28 11.35; Si 1.51 1.88 12.42; Si 3.31 -1.17 12.26; Si -2.27 1.77 12.44; Si 6.01 -0.64 -11.28; Co -6.02 -0.36 11.49; Co -4.13 3.08 12.15; Co 7.85 -1.71 -10.48; Si -4.31 -1.53 12.46; Si -6.03 1.78 12.46; Si 7.13 -1.39 12.28"}, "run_times": ["relaxations with the learned potential PET-MAD, which propose the guest's sites, 3 runs (96 to 189 atoms): 63 to 742 s each on 16 vCPUs (AMD EPYC, Intel Xeon).", "r²SCAN relaxation, 13 runs (96 to 189 atoms): 70 to 1,033 s each on 8 vCPUs (AMD EPYC, Intel Xeon).", "r²SCAN single point, with a search for lower electronic states, in the DFT code, 2 runs (96 atoms): 477 to 517 s each on 8 vCPUs (AMD EPYC).", "PBEsol stresses of the perfect crystal, for its lattice, in the DFT code (3 atoms): 6 s on 16 vCPUs (AMD EPYC).", "PBEsol single point, with a search for lower electronic states, in the DFT code, 2 runs (96 atoms): 265 to 275 s each on 8 vCPUs (AMD EPYC, Intel Xeon).", "RPBE stresses of the perfect crystal, for its lattice, in the DFT code (3 atoms): 6 s on 16 vCPUs (AMD EPYC).", "RPBE single point, with a search for lower electronic states, in the DFT code, 2 runs (96 atoms): 225 to 495 s each on 8 vCPUs (AMD EPYC, Intel Xeon).", "r²SCAN single point, with a search for lower electronic states, in the DFT code (189 atoms): 3,521 s on 16 vCPUs (Intel Xeon).", "r²SCAN single point, with a search for lower electronic states, in the DFT code, 8 runs (189 atoms): 72 to 287 s each on one H100.", "PBEsol single point, with a search for lower electronic states, in the DFT code, 3 runs (189 atoms): 36 to 52 s each on one H100.", "PBEsol single point, with a search for lower electronic states, in the DFT code, 2 runs (189 atoms): 30 to 63 s each on one H200.", "RPBE single point, with a search for lower electronic states, in the DFT code, 3 runs (189 atoms): 32 to 109 s each on one H100.", "RPBE single point, with a search for lower electronic states, in the DFT code, 2 runs (189 atoms): 41 to 115 s each on one H200.", "r²SCAN relaxation (189 atoms): 17 s on one H200.", "r²SCAN relaxation, 5 runs (189 atoms): 21 to 31 s each on one H100.", "r²SCAN single point, with a search for lower electronic states, in the DFT code (189 atoms): 285 s on one H200."]}